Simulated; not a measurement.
{"formula": "YMg", "space_group": "Pm-3m", "property": "the elastic constants, and the bulk, shear and Young's moduli", "method": {"name": "small strains, starting from the crystal as relaxed in rev-vdW-DF2", "program": "VASP 6.6.1", "run_in": "rev-vdW-DF2", "as_run": ["VASP strained the relaxed crystal, in rev-vdW-DF2."], "in_general": "The cell is strained slightly along each independent direction, its atoms are relaxed, and the elastic constants are read from the stresses, in the ground state's own method and magnetic order. The moduli are Hill's means for a dense polycrystal at 0 K. They say how a perfect crystal gives at first, and nothing of when it yields or breaks. Our DFT code, VASP or ABINIT gives the forces and stresses, and our own scripts fit the constants to them. Outside our DFT code they also relax the atoms, and they correct VASP's stress for its cutoff."}, "notes": ["VASP strained the relaxed crystal, in rev-vdW-DF2."], "caution": "Some of these results are doubtful; see the notes after them.", "values": {"bulk_modulus_in_GPa": 41, "shear_modulus_in_GPa": 21, "Young's_modulus_in_GPa": 54}, "structure": {"cell": {"a": 3.776}, "sites": [["Y", "1a", 0, 0, 0], ["Mg", "1b", 0.5, 0.5, 0.5]], "relaxed_in": "rev-vdW-DF2", "starting_structure": "a measured one from the Crystallography Open Database"}, "notes_on_the_results": {"notes": ["Elastic constants in GPa (atoms relaxed under strains of about 2%): C₁₁ = 52.2, C₁₂ = 35.9, C₄₄ = 39.0.", "A polycrystal, by Hill's mean: bulk modulus 41.4 GPa, shear modulus 21.1 GPa, Young's modulus 54.1 GPa, Poisson's ratio 0.28. The crystal is so anisotropic that the mean is only a rough guide, since Reuss's and Voigt's bounds put the shear modulus between 15.5 and 26.7 GPa."]}, "run_times": {"this_calculation": ["The learned potential PET-OMat, finite-difference Hessian to precondition DFT's relaxation, 2 runs (2 atoms): 1 s each on 4 vCPUs (AMD EPYC).", "VASP, rev-vdW-DF2 relaxation in a fixed cell for the elastic constants, 2 runs (2 atoms, 22×22×22 k-mesh, 1 step): 3.0 to 5.1 min each on 16 vCPUs (AMD EPYC).", "Together these used 2.2 vCPU-hours."]}}